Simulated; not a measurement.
{"formula": "BaCoOS", "space_group": "Cmcm", "property": "surface energy and band edges", "of": {"face": "(1 0 0)", "termination": "BaCoOS, with BaCoOS at 1.98 Å beneath it as cut"}, "method": {"name": "r²SCAN on a slab, with HSE06 for the band edges that are marked so", "program": "dft", "known_error": "Magnets with a gap are untested, and on ten faces of other crystals ionisation energies were on average 0.8 eV too low in r²SCAN and 0.4 eV off in HSE06, and up to 1.7 and 1.1 too low."}, "notes": ["The slab was started in the crystal's magnetic order, and no other was tried at the face.", "The band edges are the crystal's own, and leave out the face's states in the gap.", "The moments are sizes, for each element's outermost atoms, however deep those lie. Each is within a sphere whose radius is about 0.4 of its atom's shortest bond, so a change in that bond at the face changes the value by that alone.", "The cut breaks 10.3 Ba–O (2.89 Å), 5.2 Ba–S (3.21 Å) and 5.2 Co–S (2.31 Å) bonds per nm², for the two new faces together.", "The slab's atoms weren't shaken in DFT, so any distortion that orders the orbitals at the face may have been missed. In our tests with a U on six faces whose ions have a choice of orbitals, shaking lowered two surface energies, by 12 and 23%.", "The slab is bare and stoichiometric. A learned potential (PET-OMat) chose its cut and starting positions, from which r²SCAN relaxed it, with its middle held. A reconstruction may have been missed.", "The remaining notes are on the crystal's structure and ground state.", "r²SCAN can choose the wrong magnetic order, or give one to a crystal that really has none.", "r²SCAN puts the magnetic metals Cr, Fe and Co too low in energy beside many of their compounds, so this crystal's energy above the hull may be too high."], "caution": "The crystal's structure or ground state is in some doubt; see the notes after the results.", "structure": {"cell": {"a": 3.961, "b": 12.708, "c": 6.089}, "sites": [["Ba", "4c", 0, 0.386, 0.25], ["Co", "4c", 0, 0.0939, 0.25], ["O", "4a", 0, 0, 0], ["S", "4c", 0, 0.6874, 0.25]], "relaxed_in": "r²SCAN", "starting_structure": "a calculated one from the Materials Project", "slab": {"atoms": 144, "thickness_A": 17.8, "surface_cell": {"a": 6.09, "b": 25.42, "gamma": 90.0}}}, "values": {"surface_energy_J_per_m2": 0.76, "ionisation_energy_eV": 3.87, "electron_affinity_eV": 2.58, "ionisation_energy_hse06_eV": 4.9, "electron_affinity_hse06_eV": 1.78, "gap_at_face_eV": 0.8, "empty_surface_states_below_conduction_bottom_eV": 0.5, "tensile_surface_stress_averaged_over_directions_N_per_m": -0.6, "outer_atoms_move_out_from_slab_middle_A": {"Co": -0.37, "Ba": -0.09, "S": 0.12, "O": -0.19}, "moment_within_spheres_of_topmost_atoms_μB": {"Co": 2.07}, "their_moment_within_spheres_in_the_crystal_μB": {"Co": 2.19}}, "ground_state": {"method": "r²SCAN", "program": "dft", "energy_above_hull_meV_per_atom": 15, "magnetic_order": "antiferromagnetic"}, "notes_on_the_results": {"notes": ["The remaining notes are on the crystal's structure and ground state.", "Without a U, the gap in r²SCAN of a compound with moments on an open d shell can be several times too narrow."]}, "run_times": {"this_property": ["The learned potential PET-OMat, first guess at the structure, which DFT may not use (16 atoms): 11 s on 4 vCPUs (AMD EPYC).", "The learned potential PET-OMat, screening and relaxations of candidate slabs, 4 runs: from 48 s (at most 96 atoms, 1 face) to 4.8 min (at most 96 atoms, 13 faces) on 16 vCPUs (AMD EPYC), summing to 9.9 min.", "r²SCAN relaxation in a fixed cell, 6 runs (spin-polarised, cell with vacuum): from 29 s (32 atoms, 9 k-points, 6 steps) to 4.5 min (144 atoms, 4 k-points, 6 steps) on 16 vCPUs (AMD EPYC), summing to 8.9 min.", "r²SCAN single point, 9 runs (spin-polarised): from 9 s (16 atoms, 60 k-points) to 4.0 min (144 atoms, 10 k-points, cell with vacuum) on 16 vCPUs (AMD EPYC), summing to 11 min.", "r²SCAN single point, 3 runs (spin-polarised): from 26 s (16 atoms, 48 k-points) to 44 s (32 atoms, 4 k-points, cell with vacuum) on 4 vCPUs (AMD EPYC), summing to 1.7 min.", "r²SCAN single point with band energies, 3 runs (spin-polarised, cell with vacuum): from 69 s (48 atoms, 12 k-points, bands at 16 k-points) to 8.8 min (144 atoms, 10 k-points, bands at 10 k-points) on 16 vCPUs (AMD EPYC), summing to 11 min.", "r²SCAN single point with band energies (16 atoms, 24 k-points, bands at 1 k-point, spin-polarised): 18 s on 4 vCPUs (AMD EPYC).", "HSE06 single point with band energies (16 atoms, 24 k-points, bands at 3 k-points, spin-polarised): 32 s on 16 vCPUs (Intel Xeon).", "HSE06 single point, 2 runs (32 atoms, 4 k-points, spin-polarised, cell with vacuum): 1.7 to 1.8 min each on 16 vCPUs.", "HSE06 single point (96 atoms, 3 k-points, spin-polarised, cell with vacuum): 6.5 min on 32 vCPUs (AMD EPYC).", "Together these used 16 vCPU-hours.", "These runs were for 3 cuts of its faces together."]}}